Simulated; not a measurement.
{"formula": "Sc6MnCo5", "space_group": "Immm", "property": "relaxed structure and formation energy", "method": {"name": "r²SCAN", "program": "dft", "known_error": "On magnetic metals in our tests, it missed measured formation enthalpies by 0.08 eV per atom and volumes by 2% on average. Its competing phases and elements may have used any of our builds. Put on one zero, their energies agreed within 0.13 meV per atom in nine of ten, but about one magnetic run in fifty ended in another state."}, "notes": ["A learned potential took the relaxation's first steps, and DFT finished it. No distortion of lower symmetry was looked for, except any that an order of spins or orbitals brings, so the crystal may be unstable against one.", "The hull is built from a list of measured and predicted phases of these elements, in the same method. Most of those were relaxed by a learned potential and then loosely by DFT, which in a few left the potential's cell as it was.", "In our tests the cohesive energies of 22 transition metals missed by 0.4 eV per atom on average, and a compound carries its elements' errors in proportion.", "The states at the Fermi level are averaged over about 0.1 eV.", "A label such as Sc1 counts that element's sites, in the structure's order.", "The formation energy is relative to hcp Sc (ferromagnetic in r²SCAN, unlike the real metal; the moments lower that metal by about 40 meV per Sc atom), antiferromagnetic δ-Mn (lower in r²SCAN than its usual form) and ferromagnetic fcc Co (lower in r²SCAN than its usual form).", "Our list of phases has no other structure of this formula, so none was compared.", "r²SCAN puts the magnetic metals Cr, Fe and Co too low in energy beside many of their compounds, so one that has been made can seem unstable, most of all where that element is among its competing phases. In our tests, the formation energies of CoSb, Co₂P, Zr₂Co, HfCo₂, FeGe, FeSi and Cr₃Si lay about 0.1 to 0.2 eV per atom above measured ones, but those of Pt's alloys with Cr or Fe (CrPt₃, FePt, FePt₃ and Fe₃Pt) lay about as far below.", "r²SCAN can give a metal moments that are too large, or that the real one lacks, and can choose the wrong order."], "values": {"formation_energy_eV_per_atom": -0.25, "energy_above_hull_meV_per_atom": 13, "cohesive_energy_eV_per_atom": 4.5, "band_gap_eV": 0.0, "states_at_fermi_level_per_eV_per_atom": 0.37, "unenhanced_sommerfeld_coefficient_mJ_per_K2_per_mol_of_atoms": 0.87, "density_g_per_cm3": 5.33, "volume_Å3_per_atom": 16.08, "magnetic_order": "ferromagnetic", "kind_of_order_is_decided_in_this_method": true, "net_moment_μB_per_formula_unit": 4.75, "dimensions_of_bonding": 3, "is_polar": false, "nearest_neighbours_Å": {"Sc–Co": 2.71, "Sc–Mn": 2.8}, "neighbours": {"Sc1": "6 Co (2 at 2.71, 2 at 2.72 and 2 at 2.73 Å), 2 Mn at 2.80 Å and 6 Sc (1 at 3.03, 4 at 3.22 and 1 at 3.35 Å)", "Sc2": "7 Co at 2.72 to 2.78 Å, 1 Mn at 2.83 Å and 6 Sc at 3.09 to 3.26 Å", "Mn": "8 Sc (4 at 2.80 and 4 at 2.83 Å) and 6 Co (4 at 3.11 and 2 at 3.19 Å)", "Co1": "8 Sc (4 at 2.71 and 4 at 2.78 Å), 4 Co at 3.18 Å and 2 Mn at 3.19 Å", "Co2": "8 Sc (2 at 2.73, 2 at 2.76 and 4 at 2.78 Å), 2 Mn at 3.11 Å and 4 Co (2 at 3.19 and 2 at 3.23 Å)", "Co3": "8 Sc (4 at 2.72 and 4 at 2.73 Å) and 6 Co (2 at 3.18, 2 at 3.19 and 2 at 3.23 Å)"}, "lowest_mixture_of_other_formulas": [{"formula": "ScCo", "space_group": "Pm-3m", "share_of_atoms": 0.833, "formation_energy_eV_per_atom": -0.295, "structure_is_from": "the Materials Project"}, {"formula": "ScMn2", "space_group": "Fd-3m", "share_of_atoms": 0.125, "formation_energy_eV_per_atom": -0.138, "structure_is_by_analogy": true}, {"formula": "Sc", "share_of_atoms": 0.042}], "energy_above_that_mixture_meV_per_atom": 13}, "structure": {"cell": {"a": 4.488, "b": 6.379, "c": 13.483}, "sites": [["Sc", "4g", 0, 0.2623, 0], ["Sc", "8l", 0, 0.2441, 0.3288], ["Mn", "2b", 0, 0.5, 0.5], ["Co", "2c", 0.5, 0.5, 0], ["Co", "4i", 0, 0, 0.1602], ["Co", "4j", 0.5, 0, 0.3326]], "relaxed_in": "r²SCAN", "before_relaxation": {"source": "a calculated one from the Alexandria database", "space_group": "Immm", "cell": {"a": 4.447, "b": 6.363, "c": 13.361}, "sites": [["Sc", "4g", 0, 0.2616, 0], ["Sc", "8l", 0, 0.2442, 0.3293], ["Mn", "2b", 0, 0.5, 0.5], ["Co", "2c", 0.5, 0.5, 0], ["Co", "4i", 0, 0, 0.1596], ["Co", "4j", 0.5, 0, 0.3323]]}}, "run_times": {"relaxation_and_ground_state": ["The learned potential PET-OMat, first guess at the structure, which DFT may not use (12 atoms): 12 s on 4 vCPUs (Intel Xeon).", "r²SCAN single point, 2 runs (12 atoms, spin-polarised): 34 s (48 k-points) and 62 s (200 k-points, light settings) on 4 vCPUs (Intel Xeon).", "r²SCAN relaxation, 8 runs (spin-polarised): from 21 s (12 atoms, 192 k-points, 6 steps) to 2.0 min (48 atoms, 144 k-points, 4 steps) on 16 vCPUs (AMD EPYC), summing to 8.6 min.", "r²SCAN single point, 9 runs (12 atoms, spin-polarised, light settings): from 25 s to 59 s (both of those: 200 k-points) on 4 vCPUs (Intel Xeon), summing to 5.5 min.", "r²SCAN single point, 29 runs (spin-polarised): from 9 s (12 atoms, 240 k-points, light settings) to 2.6 min (24 atoms, 96 k-points, light settings) on 16 vCPUs, summing to 19 min.", "r²SCAN single point with band energies (12 atoms, 576 k-points, bands at 220 k-points, spin-polarised): 38 s on 16 vCPUs (AMD EPYC).", "Together these used 8.1 vCPU-hours."]}}